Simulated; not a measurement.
{"formula": "LiBaSF", "space_group": "P4/nmm", "property": "relaxed structure and formation energy", "method": {"name": "r²SCAN", "program": "dft", "known_error": "On compounds other than oxides and halides in our tests, it missed measured formation enthalpies by 0.06 eV per atom and volumes by 1.6% on average. Its competing phases and elements may have used any of our builds. Put on one zero, their energies agreed within 0.13 meV per atom in nine of ten, but about one magnetic run in fifty ended in another state."}, "notes": ["A learned potential took the relaxation's first steps, and DFT finished it. No distortion of lower symmetry was looked for, except any that an order of spins or orbitals brings, so the crystal may be unstable against one.", "The hull is built from a list of measured and predicted phases of these elements, in the same method. Most of those were relaxed by a learned potential and then loosely by DFT, which in a few left the potential's cell as it was.", "The formation energy is relative to bcc Li, bcc Ba, orthorhombic S₈ and F₂ molecules.", "Our list of phases has no other structure of this formula, so none was compared.", "The gap in r²SCAN is typically 20 to 30% too narrow, by our tests."], "structure": {"origin_choice": 2, "cell": {"a": 4.177, "c": 9.135}, "sites": [["Li", "2a", 0.75, 0.25, 0], ["Ba", "2c", 0.25, 0.25, 0.3264], ["S", "2c", 0.25, 0.25, 0.8521], ["F", "2b", 0.75, 0.25, 0.5]], "relaxed_in": "r²SCAN", "before_relaxation": {"source": "a calculated one from the Alexandria database", "space_group": "P4/nmm", "origin_choice": 2, "cell": {"a": 4.208, "c": 9.237}, "sites": [["Li", "2a", 0.75, 0.25, 0], ["Ba", "2c", 0.25, 0.25, 0.325], ["S", "2c", 0.25, 0.25, 0.8535], ["F", "2b", 0.75, 0.25, 0.5]]}}, "values": {"formation_energy_eV_per_atom": -2.763, "energy_above_hull_meV_per_atom": 36, "cohesive_energy_eV_per_atom": 4.63, "band_gap_eV": 4.08, "gap_is_direct": true, "least_direct_gap_eV": 4.08, "density_g_per_cm3": 4.07, "volume_Å3_per_atom": 19.92, "magnetic_order": "none", "dimensions_of_bonding": 3, "is_polar": false, "nearest_neighbours_Å": {"Li–S": 2.49, "Ba–F": 2.62}, "neighbours": {"Li": "4 S at 2.49 Å [LiS₄ tetrahedron, angles 107 to 114°]", "Ba": "4 F at 2.62 Å and 4 S at 3.37 Å [BaF₄S₄ square antiprism]", "S": "4 Li at 2.49 Å and 4 Ba at 3.37 Å", "F": "4 Ba at 2.62 Å"}, "shortest_distances_of_other_pairs_Å": {"Li–Li": 2.95, "Li–Ba": 3.64}, "lowest_mixture_of_other_formulas": [{"formula": "BaS", "space_group": "Fm-3m", "share_of_atoms": 0.5, "formation_energy_eV_per_atom": -2.428, "structure_is_from": "the Materials Project"}, {"formula": "LiF", "space_group": "Fm-3m", "share_of_atoms": 0.5, "formation_energy_eV_per_atom": -3.171, "structure_is_from": "the Materials Project"}], "energy_above_that_mixture_meV_per_atom": 36}, "notes_on_the_results": {"notes": ["Through its 4 S, Li shares edges with 4 Li and 4 Ba, and corners with 4 Li (Li–S–Li 114°) and 8 Ba. Through its 4 S and 4 F, Ba shares faces with 4 Ba, edges with 4 Li and 4 Ba, and corners with 8 Li and 4 Ba.", "No moments survive from a start with parallel spins.", "The band gap is direct, at Γ."]}, "run_times": {"relaxation_and_ground_state": ["The learned potential PET-MAD, first guess at the structure, which DFT may not use (8 atoms): 11 s on 4 vCPUs (AMD EPYC).", "r²SCAN single point, 2 runs (8 atoms): 7 s (256 k-points) and 9 s (64 k-points, spin-polarised) on 4 vCPUs (Intel Xeon).", "r²SCAN relaxation (8 atoms, 64 k-points, 5 steps): 13 s on 4 vCPUs (Intel Xeon).", "r²SCAN single point with band energies, 2 runs (8 atoms, 64 k-points): 5 s (bands at 3 k-points) and 10 s (bands at 58 k-points) on 4 vCPUs (Intel Xeon).", "Together these used 3.7 vCPU-minutes."]}}